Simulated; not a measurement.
{"formula": "CaTi4O8", "space_group": "P-1", "property": "phonon spectrum", "method": {"name": "harmonic phonons by finite displacements in r²SCAN+U", "program": "The DFT code for the forces and phonopy 4.13 for the interpolation, with our own scripts for the force constants and sums", "known_error": "In our tests of r²SCAN on magnetic insulators, mostly with a U, the highest optical frequency at Γ, without any longitudinal shift, was typically 1% from the measured one and at worst 35% (17 crystals), and the entropy, which lacks the spins' part, up to 22% too low (4)."}, "notes": ["The force constants are from frozen waves at 8 distinct wavevectors, on a superlattice that is at least 11 Å across.", "Its magnetic state has less symmetry than its space group, as has any distortion that comes with it, which can split modes, and where it makes two kinds of one named point, the softer is listed.", "The LO–TO splitting is from Born charges and ε∞ found by perturbation theory with PBEsol+U, on the crystal as relaxed in PBEsol+U, with a U of 4 eV on Ti, so the longitudinal modes and the highest frequency are less sure than the rest.", "The optical frequencies at Γ are without the shift of the longitudinal modes.", "The sums over the modes are given whether or not the crystal survives to each temperature, and leave out anharmonicity, thermal expansion and the spins' part.", "An instability between the calculated wavevectors could be missed, as could a weak one to a uniform strain.", "The Debye temperature is that of a Debye spectrum with the same mean frequency, and can lie far from the usual one, which rests on the sound waves.", "The dispersion's lines are in the reciprocal axes of the conventional cell, and run from Γ up to the wave that doubles the primitive cell. A point with * is interpolated, which is least sure for the lowest branches, and can make a real mode imaginary. At ζ = 0 the longitudinal modes have their shift for that direction.", "Wavevectors q are in the reciprocal axes of the conventional cell.", "The remaining notes are on the crystal's structure and ground state.", "r²SCAN+U can choose the wrong magnetic order, or give one to a crystal that really has none.", "A U can give moments to a compound with one d electron that really has none, as it does the metal SrVO₃, and VO₂, whose ions really pair.", "With a U, an order of the d orbitals can distort a crystal far more than it really does."], "caution": "Some of these results are doubtful; see the notes after them.", "values": {"has_imaginary_modes": false, "highest_frequency_cm-1": 753, "optical_frequencies_at_gamma_cm-1": [120, 140, 161, 169, 180, 182, 218, 224, 244, 299, 303, 312, 321, 333, 351, 378, 388, 388, 398, 400, 405, 420, 434, 461, 476, 491, 513, 513, 533, 557, 586, 602, 615, 622, 644, 677], "highest_longitudinal_frequency_at_gamma_cm-1": 752, "frequencies_at_zone_boundary_cm-1": {"q = (0, 0, 1/2)": [51, 62, 115, 130, 132, 141, 162, 182, 197, 205, 222, 238, 297, 316, 319, 332, 341, 357, 379, 388, 391, 396, 397, 404, 422, 445, 459, 480, 489, 510, 520, 562, 563, 596, 612, 615, 617, 645, 714], "q = (1/2, 0, 1/2)": [57, 103, 131, 145, 165, 166, 167, 197, 201, 228, 244, 265, 281, 308, 322, 336, 350, 360, 374, 387, 396, 413, 414, 415, 433, 458, 460, 474, 510, 517, 533, 540, 556, 566, 602, 618, 640, 657, 705], "q = (1/2, 1/2, 0)": [73, 119, 120, 147, 163, 173, 198, 201, 236, 242, 271, 281, 290, 302, 319, 338, 344, 359, 360, 377, 379, 386, 395, 420, 433, 445, 456, 488, 501, 534, 534, 542, 556, 580, 600, 618, 621, 707, 729], "q = (0, 1/2, 1/2)": [76, 121, 123, 138, 153, 163, 186, 188, 224, 246, 260, 269, 302, 310, 315, 324, 341, 346, 359, 385, 392, 396, 407, 421, 422, 454, 460, 483, 484, 526, 530, 531, 564, 592, 599, 615, 640, 670, 717], "q = (1/2, 1/2, 1/2)": [84, 125, 129, 139, 156, 180, 180, 204, 240, 247, 272, 274, 280, 300, 324, 338, 354, 358, 361, 376, 382, 383, 400, 424, 438, 444, 456, 508, 510, 522, 528, 539, 557, 594, 599, 606, 623, 687, 734], "q = (0, 1/2, 0)": [85, 134, 135, 138, 147, 156, 169, 197, 227, 243, 262, 267, 296, 300, 311, 330, 344, 345, 358, 387, 396, 397, 408, 424, 424, 455, 475, 485, 503, 505, 517, 537, 559, 582, 606, 614, 656, 674, 688], "q = (1/2, 0, 0)": [89, 96, 111, 130, 139, 154, 161, 218, 218, 237, 248, 275, 281, 291, 304, 338, 346, 362, 372, 389, 393, 414, 415, 418, 434, 460, 471, 473, 491, 508, 517, 550, 564, 577, 614, 630, 638, 653, 713]}, "dispersion_cm-1": {"(ζ, 0, 0)": {"ζ = 0": [0, 0, 0, 121, 140, 161, 170, 180, 182, 218, 224, 250, 302, 303, 312, 329, 351, 376, 383, 388, 389, 400, 405, 420, 422, 461, 476, 491, 505, 513, 519, 557, 573, 589, 615, 622, 644, 674, 729], "ζ = 1/4*": [39, 74, 116, 118, 144, 148, 163, 176, 212, 227, 241, 246, 293, 305, 318, 326, 355, 370, 371, 386, 395, 399, 414, 418, 441, 449, 469, 479, 501, 519, 531, 537, 576, 579, 615, 622, 639, 670, 721], "ζ = 1/2": [89, 96, 111, 130, 139, 154, 161, 218, 218, 237, 248, 275, 281, 291, 304, 338, 346, 362, 372, 389, 393, 414, 415, 418, 434, 460, 471, 473, 491, 508, 517, 550, 564, 577, 614, 630, 638, 653, 713]}, "(0, ζ, 0)": {"ζ = 0": [0, 0, 0, 136, 161, 167, 174, 182, 187, 218, 224, 255, 303, 307, 312, 332, 343, 351, 384, 388, 397, 400, 405, 420, 431, 452, 461, 478, 491, 513, 523, 557, 585, 598, 615, 622, 644, 670, 714], "ζ = 1/4*": [57, 84, 122, 136, 153, 166, 170, 179, 206, 224, 240, 269, 289, 308, 309, 329, 345, 359, 377, 379, 392, 397, 405, 421, 439, 452, 470, 480, 489, 515, 526, 540, 575, 591, 603, 631, 645, 673, 699], "ζ = 1/2": [85, 134, 135, 138, 147, 156, 169, 197, 227, 243, 262, 267, 296, 300, 311, 330, 344, 345, 358, 387, 396, 397, 408, 424, 424, 455, 475, 485, 503, 505, 517, 537, 559, 582, 606, 614, 656, 674, 688]}, "(0, 0, ζ)": {"ζ = 0": [0, 0, 0, 121, 140, 161, 169, 182, 182, 218, 224, 246, 303, 312, 317, 332, 351, 357, 379, 388, 388, 400, 405, 405, 420, 434, 461, 476, 491, 513, 515, 557, 563, 595, 615, 618, 622, 644, 709], "ζ = 1/4*": [36, 41, 79, 124, 140, 153, 162, 182, 186, 217, 222, 241, 302, 315, 317, 332, 345, 356, 379, 388, 390, 399, 401, 404, 421, 439, 461, 478, 489, 511, 518, 559, 564, 596, 614, 616, 620, 644, 712], "ζ = 1/2": [51, 62, 115, 130, 132, 141, 162, 182, 197, 205, 222, 238, 297, 316, 319, 332, 341, 357, 379, 388, 391, 396, 397, 404, 422, 445, 459, 480, 489, 510, 520, 562, 563, 596, 612, 615, 617, 645, 714]}}, "density_of_states": {"bin_width_cm-1": 40, "percent_of_modes": [0, 2, 4, 8, 7, 6, 4, 8, 7, 11, 8, 6, 6, 6, 6, 6, 3, 2, 1]}, "mean_frequency_cm-1": 377, "mean_frequency_by_element_cm-1": {"Ca": 199, "Ti": 297, "O": 439}, "debye_temperature_of_the_mean_frequency_K": 723, "widest_gap_cm-1": 0, "zero_point_energy_meV_per_atom": 70.1, "vibrational_free_energy_meV_per_atom": {"50 K": 70, "100 K": 69, "200 K": 62, "298 K": 48, "600 K": -30, "1000 K": -189}, "vibrational_entropy_J_per_K_mol_atoms": {"50 K": 0.8, "100 K": 3.4, "200 K": 10.3, "298 K": 16.9, "600 K": 31.8, "1000 K": 43.9}, "isochoric_heat_capacity_J_per_K_mol_atoms": {"50 K": 1.9, "100 K": 6.2, "200 K": 14.3, "298 K": 18.7, "600 K": 23.0, "1000 K": 24.2}, "isochoric_specific_heat_at_298_K_J_per_g_K": 0.676, "mean_on_site_force_constant_N_per_m": {"Ca": 116, "Ti": 327, "O": 201}, "rms_displacement_along_one_axis_at_298_K_Å": {"Ca": 0.096, "Ti": 0.074, "O": 0.08}, "rms_displacement_along_one_axis_at_0_K_Å": {"Ca": 0.051, "Ti": 0.041, "O": 0.054}, "rms_displacement_by_axis_at_298_K_Å": {"Ca": {"a": 0.105, "b": 0.097, "c": 0.082}, "Ti": {"a": 0.061, "b": 0.063, "c": 0.087}, "O": {"a": 0.073, "b": 0.073, "c": 0.087}}}, "structure": {"cell": {"a": 5.997, "b": 6.018, "c": 6.263, "alpha": 61.53, "beta": 77.96, "gamma": 60.61}, "sites": [["Ca", "1a", 0, 0, 0], ["Ti", "2i", 0.0105, 0.7138, 0.5636], ["Ti", "2i", 0.4983, 0.2478, 0.5059], ["O", "2i", 0.1543, 0.3153, 0.695], ["O", "2i", 0.1563, 0.8399, 0.6918], ["O", "2i", 0.303, 0.6902, 0.3324], ["O", "2i", 0.32, 0.1929, 0.3149]], "relaxed_in": "r²SCAN+U (U = 1.4 eV on Ti)", "starting_structure": "a calculated one from the Alexandria database"}, "ground_state": {"method": "r²SCAN+U", "program": "dft", "energy_above_hull_meV_per_atom": 76, "magnetic_order": "antiferromagnetic"}, "notes_on_the_results": {"notes": ["The zone's boundary is listed only where a wave doubles the cell. The softest mode there has 65% of its kinetic energy on Ti and 35% on O.", "The spectrum has no gap wider than 6 cm⁻¹.", "The forces are those of its calculated antiferromagnetic order at 0 K.", "Its d or f orbitals are ordered, and how its modes split depends on which of their states the search found.", "The remaining notes are on the crystal's structure and ground state.", "The crystal's relaxation began in space group C2/m with 13 atoms in the primitive cell, and didn't keep that symmetry.", "Against the structure on which the magnetic orders were first compared, the lowest one's relaxation shifts atoms by up to 0.07 Å."]}, "run_times": {"this_property": ["r²SCAN+U single point, 352 runs (spin-polarised): from 99 s (26 atoms, 192 k-points) to 19 min (52 atoms, 96 k-points) on 16 vCPUs, summing to 27 h.", "PBEsol+U single point, 4 runs (spin-polarised): from 17 s (26 atoms, 32 k-points) to 56 s (26 atoms, 108 k-points) on 16 vCPUs (AMD EPYC), summing to 1.9 min.", "PBEsol+U search for the lowest filling of the orbitals (26 atoms, 8 k-points, spin-polarised, light settings): 2.0 min on 4 vCPUs (AMD EPYC).", "PBEsol+U relaxation (26 atoms, 32 k-points, spin-polarised, 7 steps): 50 s on 16 vCPUs (AMD EPYC).", "PBEsol+U single point with band energies, 3 runs (13 atoms, 6×6×6 k-mesh, spin-polarised): from 27 s (bands at 15 k-points) to 41 s (bands at 228 k-points) on 16 vCPUs (AMD EPYC), summing to 1.7 min.", "PBEsol+U DFPT permittivity and Born charges with their ground state (13 atoms, 120 k-points, 288-point k-mesh for the field's response in a reduced basis, 8×8×8 k-mesh for the sum of the electric susceptibility, spin-polarised): 11 min on 16 vCPUs (AMD EPYC).", "phonopy, phonon spectrum and thermal properties from given force constants (13 atoms): 7 s on 4 vCPUs (AMD EPYC).", "phonopy, phonon density of states from given force constants (13 atoms): 4 s on 4 vCPUs (AMD EPYC).", "phonopy, phonon dispersion from given force constants (13 atoms): 2 s on 4 vCPUs (AMD EPYC).", "Together these used 443 vCPU-hours."]}}